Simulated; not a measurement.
{"material": "HfO2 with Y on 12.5% of the cation sites and Mo on 6.25% of the cation sites, stress-free", "series": ["Fluorite oxides with 4 Y on cation sites and 2 Mo on cation sites, in a cell of 32 formula units, stress-free: the host changes", "HfO2 with 4 X on cation sites and 2 Mo on cation sites, in a cell of 32 formula units, stress-free: the element X changes", "HfO2 with 2n Y on cation sites and n Mo on cation sites, in a cell of 32 formula units, stress-free: the number n changes"], "method": "Plane-wave PAW DFT in our DFT code, with static nuclei, in a neutral periodic cell of 32 formula units, Hf26Y4Mo2O64. Structures were searched with the learned potential PET-MAD, which also proposed the steps, and relaxed on r²SCAN+rVV10's forces at the k-point (¼, ¼, ¼). Values in r²SCAN, PBEsol and LDA are each relaxed again in that functional, on its own lattice, and HSE06's are single points on the r²SCAN+rVV10 structures. Energies, gaps and charges are taken on four k-points that include Γ, after a search for lower electronic states, which also tries spin in the main method, and in the others if the gap is narrow. A gap is between the last filled and the first empty level there, a defect's included. The smooth cutoff is centred at 570 eV, or 510 eV in HSE06. The cell's edges are free and its angles held, but for the monoclinic phase's own. The polar phase's long axis is a, its polar and spacer layers alternate along b, and its polar axis is c. Space groups are those of the pure oxides. Each phase was tested for a plateau by relaxing its atoms further, towards 0.001 eV/Å, and then its cell if they moved, and any fall of over 0.5 meV per formula unit was kept. The cations are in one fixed quasi-random arrangement. Coordinations are Hoppe's effective ones, with their weighted bond lengths. The search for the tetragonal phase leans against forms in which Hf and Zr lose their eighth bond, and of two searches for a sevenfold phase, one that keeps it whole is preferred to one that half collapses. Two cells' levels are lined up by the mean electrostatic potential at their O atoms. There is no vibrational, surface or interface energy.", "known_errors": ["The checks against measurements give mean differences, for r²SCAN+rVV10 unless another method is named. Our marks were set beforehand. A value's is in brackets, and changes between compositions or stresses have to be within 50% of their size, with 80% going the right way.", "The polar phase's lattice constants, against measured ones of HfO2 with Ce, Y or Zr and of ZrO2: 0.6% off on 16 values (mark 1%). This met our marks.", "The HSE06 gap, against a film of Hf0.5Zr0.5O2: 6% too high on 1 value (mark 10%). This met our marks.", "The tetragonal phase's energy over the monoclinic's at 0 K, against the heats of that change in hot HfO2 and ZrO2: 28% too high on 2 values (mark 30%); the change is 98% off. This missed our marks.", "Whether the dopants with which one lab found a high remanent polarisation (Y, La, Sr, Ba, Nd, Sm and Er) favour polar over monoclinic HfO2, at 6.25%, more than those with a low one (Al, Ga, In, Mg, Co and Ni): 42 of 42 pairs go the right way. This met our marks. The order within either group wasn't tested.", "Which way HfO2's phases move with more Y, Sr, Ba, Mg or Ce, against experiment: 5 of 6 go the right way. This met our marks. The wrong one is Mg's.", "Other dopants weren't checked, nor the effects of vacancies or strain.", "VASP's r²SCAN+rVV10 differs by 6% on 23 energies (of 36 meV per formula unit on average).", "In undoped crystals, on 33 energies (of 47 meV per formula unit on average), the differences from the RPA are 6% for r²SCAN+rVV10, 33% for r²SCAN, 13% for PBEsol, 35% for LDA and 50% for HSE06.", "A doped cell's stress-free phases are searched twice, the second time harder. So a lower form may remain.", "Another quasi-random arrangement of the dopants changed 84 energies between phases by 24% on average, and 28 meV per formula unit at most."], "doubts": ["Some of these results are doubtful; see the notes after them."], "energy_over_the_polar_phase_meV_per_formula_unit": {"monoclinic (P2₁/c)": {"r²SCAN+rVV10": -29.1, "r²SCAN": -42.4, "PBEsol": -46.8, "LDA": -39.3, "HSE06": -47.7, "methods_agree_on_the_sign": "yes"}, "antipolar orthorhombic (Pbca)": {"r²SCAN+rVV10": -7.9, "r²SCAN": -2.1, "PBEsol": -5.5, "LDA": -9.8, "HSE06": 2.1, "methods_agree_on_the_sign": "no"}, "tetragonal (P4₂/nmc)": {"r²SCAN+rVV10": -2.8, "r²SCAN": -0.4, "PBEsol": -3.9, "LDA": -9.0, "HSE06": -10.5, "methods_agree_on_the_sign": "too close to tell"}, "non-polar orthorhombic (Pbcn)": {"r²SCAN+rVV10": 59.7, "r²SCAN": 19.2, "PBEsol": 54.3, "HSE06": -4.8, "methods_agree_on_the_sign": "no among these, but there is no value in LDA"}}, "lowest_of_these": {"r²SCAN+rVV10": "monoclinic", "r²SCAN": "monoclinic", "PBEsol": "monoclinic", "LDA": "monoclinic", "HSE06": "monoclinic"}, "r²SCAN+rVV10_over_the_polar_phase_in_two_other_quasi_random_arrangements_searched_once_meV_per_formula_unit": [{"monoclinic": -25.4, "antipolar": -6.9, "tetragonal": 5.9, "Pbcn": 52.9}, {"monoclinic": -20.4, "antipolar": -17.5, "tetragonal": -4.6}], "changes": {"from": "HfO2, stress-free", "the monoclinic (P2₁/c) phase's energy over the polar phase's, in meV per formula unit": {"r²SCAN+rVV10": 15.1, "r²SCAN": 19.3, "PBEsol": 14.0, "LDA": 10.3, "HSE06": 21.6, "methods_agree_on_the_sign": "yes"}, "the antipolar orthorhombic (Pbca) phase's energy over the polar phase's, in meV per formula unit": {"r²SCAN+rVV10": 11.9, "r²SCAN": 13.9, "PBEsol": 11.2, "LDA": 8.8, "HSE06": 15.5, "methods_agree_on_the_sign": "yes"}, "the tetragonal (P4₂/nmc) phase's energy over the polar phase's, in meV per formula unit": {"r²SCAN+rVV10": -84.1, "r²SCAN": -83.1, "PBEsol": -79.2, "LDA": -77.3, "HSE06": -87.7, "methods_agree_on_the_sign": "yes"}, "the non-polar orthorhombic (Pbcn) phase's energy over the polar phase's, in meV per formula unit": {"r²SCAN+rVV10": -6.2, "r²SCAN": -1.2, "PBEsol": -8.3, "HSE06": -0.7, "methods_agree_on_the_sign": "too close to tell among these, but there is no value in LDA"}, "the polar phase's gap, in eV": {"r²SCAN+rVV10": -2.94, "r²SCAN": -2.9, "PBEsol": -2.61, "LDA": -2.64, "HSE06": -3.13, "methods_agree_on_the_sign": "yes"}, "the polar phase's last filled and first empty levels, in eV": {"HSE06": [0.13, -3.01]}}, "phases": {"polar orthorhombic (Pca2₁)": {"search": "PET-MAD relaxed 51 starts, of which 51 kept this phase, and r²SCAN+rVV10 refined 2.", "r²SCAN+rVV10": {"a_b_c_A": [5.275, 5.055, 5.076], "volume_per_cation_site_A3": 33.83, "by_element": {"Y": {"coordination": 6.7, "bond_A": 2.261, "bader_charge_e": 2.25}, "Hf": {"coordination": 6.6, "bond_A": 2.128, "bader_charge_e": 2.73}, "Mo": {"coordination": 5.2, "bond_A": 1.907, "bader_charge_e": 2.84}, "O": {"coordination": 3.2, "bond_A": 2.114, "bader_charge_e": -1.34}}, "mean_anion_shifts_from_fluorite_A": {"tetragonal_along_a": 0.362, "polar_along_c": 0.266, "antipolar_along_c": 0.27}, "rms_shift_from_the_pure_phase_A": 0.12}, "r²SCAN": {"a_b_c_A": [5.297, 5.068, 5.092]}, "PBEsol": {"a_b_c_A": [5.269, 5.053, 5.073]}, "LDA": {"a_b_c_A": [5.215, 5.01, 5.028]}, "gap_eV": {"r²SCAN+rVV10": 2.04, "r²SCAN": 2.08, "PBEsol": 1.77, "LDA": 1.73, "HSE06": 3.01}}, "monoclinic (P2₁/c)": {"search": "PET-MAD relaxed 51 starts, of which 51 kept this phase, and r²SCAN+rVV10 refined 2.", "r²SCAN+rVV10": {"a_b_c_A": [5.269, 5.118, 5.213], "angles_deg": [90.0, 90.0, 99.1], "volume_per_cation_site_A3": 34.7, "by_element": {"Y": {"coordination": 6.7, "bond_A": 2.25, "bader_charge_e": 2.24}, "Hf": {"coordination": 6.6, "bond_A": 2.126, "bader_charge_e": 2.72}, "Mo": {"coordination": 5.9, "bond_A": 1.955, "bader_charge_e": 2.85}, "O": {"coordination": 3.3, "bond_A": 2.12, "bader_charge_e": -1.33}}}, "r²SCAN": {"a_b_c_A": [5.321, 5.145, 5.206], "angles_deg": [90.0, 90.0, 99.3]}, "PBEsol": {"a_b_c_A": [5.284, 5.126, 5.202], "angles_deg": [90.0, 90.0, 99.5]}, "LDA": {"a_b_c_A": [5.22, 5.077, 5.167], "angles_deg": [90.0, 90.0, 99.4]}, "gap_eV": {"r²SCAN+rVV10": 1.98, "r²SCAN": 1.95, "PBEsol": 1.69, "LDA": 1.69, "HSE06": 2.94}, "last_filled_and_first_empty_levels'_shifts_from_the_polar_phase_eV": {"HSE06": [0.07, -0.01]}}, "antipolar orthorhombic (Pbca)": {"search": "PET-MAD relaxed 51 starts, of which 51 kept this phase, and r²SCAN+rVV10 refined 2.", "r²SCAN+rVV10": {"a_b_c_A": [5.246, 5.027, 5.077], "volume_per_cation_site_A3": 33.47, "by_element": {"Y": {"coordination": 6.8, "bond_A": 2.263, "bader_charge_e": 2.25}, "Hf": {"coordination": 6.7, "bond_A": 2.132, "bader_charge_e": 2.73}, "Mo": {"coordination": 5.8, "bond_A": 1.944, "bader_charge_e": 2.84}, "O": {"coordination": 3.3, "bond_A": 2.121, "bader_charge_e": -1.34}}}, "r²SCAN": {"a_b_c_A": [5.257, 5.045, 5.094]}, "PBEsol": {"a_b_c_A": [5.241, 5.026, 5.075]}, "LDA": {"a_b_c_A": [5.198, 4.981, 5.029]}, "gap_eV": {"r²SCAN+rVV10": 2.03, "r²SCAN": 2.05, "PBEsol": 1.78, "LDA": 1.75, "HSE06": 3.01}, "last_filled_and_first_empty_levels'_shifts_from_the_polar_phase_eV": {"HSE06": [-0.07, -0.07]}}, "tetragonal (P4₂/nmc)": {"search": "PET-MAD relaxed 51 starts, of which 51 kept this phase, and r²SCAN+rVV10 refined 2.", "r²SCAN+rVV10": {"a_b_c_A": [5.19, 5.107, 5.083], "volume_per_cation_site_A3": 33.68, "by_element": {"Y": {"coordination": 7.6, "bond_A": 2.305, "bader_charge_e": 2.26}, "Hf": {"coordination": 6.7, "bond_A": 2.141, "bader_charge_e": 2.74}, "Mo": {"coordination": 4.5, "bond_A": 1.832, "bader_charge_e": 2.85}, "O": {"coordination": 3.2, "bond_A": 2.119, "bader_charge_e": -1.34}}, "rms_shift_from_the_pure_phase_A": 0.32, "share_of_Hf_and_Zr_with_eight_bonds_of_those_that_vacancies_allow": 0.42}, "r²SCAN": {"a_b_c_A": [5.213, 5.118, 5.093]}, "PBEsol": {"a_b_c_A": [5.183, 5.104, 5.079]}, "LDA": {"a_b_c_A": [5.127, 5.062, 5.038]}, "gap_eV": {"r²SCAN+rVV10": 2.56, "r²SCAN": 2.56, "PBEsol": 2.28, "LDA": 2.28, "HSE06": 3.61}, "last_filled_and_first_empty_levels'_shifts_from_the_polar_phase_eV": {"HSE06": [-0.07, 0.53]}}, "non-polar orthorhombic (Pbcn)": {"search": "PET-MAD relaxed 51 starts, of which 51 kept this phase, and r²SCAN+rVV10 refined 2.", "r²SCAN+rVV10": {"a_b_c_A": [5.71, 4.956, 5.207], "volume_per_cation_site_A3": 36.84, "by_element": {"Y": {"coordination": 5.7, "bond_A": 2.221, "bader_charge_e": 2.26}, "Hf": {"coordination": 5.7, "bond_A": 2.079, "bader_charge_e": 2.73}, "Mo": {"coordination": 5.0, "bond_A": 1.874, "bader_charge_e": 2.88}, "O": {"coordination": 2.7, "bond_A": 2.064, "bader_charge_e": -1.34}}}, "r²SCAN": {"a_b_c_A": [5.766, 4.948, 5.237]}, "PBEsol": {"a_b_c_A": [5.729, 4.948, 5.21]}, "gap_eV": {"r²SCAN+rVV10": 2.53, "r²SCAN": 2.56, "PBEsol": 2.27, "HSE06": 3.5}, "last_filled_and_first_empty_levels'_shifts_from_the_polar_phase_eV": {"HSE06": [-0.25, 0.24]}}}, "r²SCAN+rVV10_structure_of_the_polar_phase": {"cell_A": [[10.55, 0.0, 0.0], [0.0, 10.109, 0.0], [0.0, 0.0, 10.152]], "fractional_positions": {"Y": "0.0145 0.0054 0.9963; 0.5113 0.5045 0.5065; 0.4876 0.7451 0.7488; 0.7376 0.5080 0.2529", "Hf": "0.0126 0.0095 0.5028; 0.9822 0.2416 0.2499; 0.9876 0.2437 0.7509; 0.0164 0.5083 0.9980; 0.0140 0.5145 0.5001; 0.9797 0.7432 0.2550; 0.9809 0.7434 0.7506; 0.2261 0.0026 0.2548; 0.2340 0.0088 0.7484; 0.2619 0.2422 0.9917; 0.2621 0.2376 0.4989; 0.2338 0.5129 0.7461; 0.2710 0.7445 0.9990; 0.2629 0.7428 0.5014; 0.5231 0.0070 0.0001; 0.5124 0.0018 0.5025; 0.4846 0.2408 0.7519; 0.5144 0.5105 0.9904; 0.4867 0.7415 0.2463; 0.7386 0.0058 0.2494; 0.7347 0.0135 0.7465; 0.7700 0.2409 0.0011; 0.7729 0.2486 0.5066; 0.7353 0.5095 0.7515; 0.7661 0.7365 0.9979; 0.7616 0.7430 0.5002", "Mo": "0.2334 0.5106 0.2465; 0.4899 0.2315 0.2569", "O": "0.1435 0.1497 0.1305; 0.1124 0.1443 0.3777; 0.1348 0.1448 0.6229; 0.1257 0.1534 0.8697; 0.0683 0.4194 0.1882; 0.1917 0.4144 0.4136; 0.0735 0.4081 0.6711; 0.1823 0.4093 0.9263; 0.1487 0.6343 0.1313; 0.1146 0.6431 0.3727; 0.1285 0.6487 0.6247; 0.1161 0.6439 0.8771; 0.0709 0.9012 0.1855; 0.1787 0.9113 0.4310; 0.0631 0.9134 0.6813; 0.1897 0.9027 0.9187; 0.3977 0.1330 0.1316; 0.3627 0.1013 0.3715; 0.3830 0.1131 0.6212; 0.3683 0.1010 0.8789; 0.3013 0.3647 0.1790; 0.4304 0.3247 0.4014; 0.3233 0.3483 0.6637; 0.4274 0.3399 0.9277; 0.3828 0.5981 0.1284; 0.3495 0.6049 0.3615; 0.3667 0.6093 0.6222; 0.3655 0.6024 0.8783; 0.3188 0.8452 0.1788; 0.4314 0.8354 0.4289; 0.3143 0.8530 0.6660; 0.4355 0.8390 0.9463; 0.6386 0.1414 0.1259; 0.6038 0.1421 0.3638; 0.6350 0.1528 0.6180; 0.6161 0.1444 0.8734; 0.5473 0.3771 0.1780; 0.6798 0.3972 0.4324; 0.5696 0.4091 0.7011; 0.6824 0.4078 0.9419; 0.6222 0.6401 0.1204; 0.6142 0.6561 0.3748; 0.6427 0.6402 0.6249; 0.6250 0.6387 0.8772; 0.5672 0.9121 0.1815; 0.6822 0.9174 0.4316; 0.5685 0.9260 0.6762; 0.6821 0.9092 0.9270; 0.8821 0.1034 0.1319; 0.8617 0.1125 0.3774; 0.8871 0.1085 0.6270; 0.8629 0.1138 0.8699; 0.8264 0.3359 0.1715; 0.9379 0.3459 0.4271; 0.8240 0.3443 0.6798; 0.9384 0.3401 0.9292; 0.8940 0.6149 0.1208; 0.8697 0.6128 0.3819; 0.8851 0.6075 0.6263; 0.8689 0.5966 0.8755; 0.8129 0.8378 0.1790; 0.9285 0.8475 0.4263; 0.8152 0.8439 0.6768; 0.9242 0.8298 0.9227"}}, "notes_on_the_results": {"doubts": ["The cell that is listed as tetragonal is so only on average. It has distorted with the cell's own period, and only 42% of the Hf and Zr that could have eight bonds keep them. An undistorted tetragonal phase would lie higher.", "In LDA, the Pbcn phase relaxed to a structure nearer to the polar phase. It ended 0.11 Å rms from the pure polar phase, with 0 atoms over 0.7 Å from its sites, and 4% of the way to another variant of it."]}, "run_times": ["one phase's search with PET-MAD, and its r²SCAN+rVV10 relaxations in our DFT code, 20 runs (96 atoms): 167 to 1,003 s each on 8 vCPUs (AMD EPYC 9755, Intel Xeon).", "tighter r²SCAN+rVV10 relaxations of the phases in our DFT code, 14 runs (96 atoms): 68 to 126 s each on 8 vCPUs (AMD EPYC 9755).", "r²SCAN+rVV10 single points in our DFT code, with a search for lower electronic states and Bader charges (96 atoms): 2,430 s on 8 vCPUs (AMD EPYC 9755).", "the phases, bands and saddle relaxed again in r²SCAN, in our DFT code, with steps from PET-MAD (96 atoms): 3,220 s on 8 vCPUs (AMD EPYC 9755).", "tighter r²SCAN relaxations of the phases in our DFT code (96 atoms): 363 s on 8 vCPUs (AMD EPYC 9755).", "r²SCAN single points in our DFT code, with a search for lower electronic states (96 atoms): 1,063 s on 8 vCPUs (AMD EPYC 9755).", "the phases, bands and saddle relaxed again in PBEsol, in our DFT code, with steps from PET-MAD (96 atoms): 1,760 s on 8 vCPUs (AMD EPYC 9755).", "tighter PBEsol relaxations of the phases in our DFT code (96 atoms): 337 s on 8 vCPUs (AMD EPYC 9755).", "PBEsol single points in our DFT code, with a search for lower electronic states (96 atoms): 260 s on 8 vCPUs (AMD EPYC 9755).", "the phases, bands and saddle relaxed again in LDA, in our DFT code, with steps from PET-MAD (96 atoms): 5,441 s on 8 vCPUs (AMD EPYC 9755).", "tighter LDA relaxations of the phases in our DFT code (96 atoms): 233 s on 8 vCPUs (AMD EPYC 9755).", "LDA single points in our DFT code, with a search for lower electronic states (96 atoms): 288 s on 8 vCPUs (AMD EPYC 9755).", "HSE06 single points in our DFT code, with a search for lower electronic states, 2 runs (96 atoms): 81 to 85 s each on one H100.", "r²SCAN+rVV10 single points in our DFT code, with a search for lower electronic states, 3 runs (96 atoms): 219 to 365 s each on 8 vCPUs (AMD EPYC 9755)."]}